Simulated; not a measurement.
{"formula": "Na2Sc2TiSe6", "space_group": "C2/m", "property": "spin–orbit splittings at the band edges", "method": {"name": "r²SCAN with spin–orbit coupling", "program": "dft", "known_error": "In our tests on 11 semiconductors with no atom heavier than tellurium, r²SCAN's split-off energies were typically 5% under the measured ones (in Carrier and Wei, arXiv:cond-mat/0403409), while its gaps are usually too narrow, and its spin splittings have had only one test against measurement (Sakano et al., arXiv:1205.3005)."}, "notes": ["The bands, and so the gap, were made self-consistent with spin–orbit coupling, with no atom moved.", "The crystal has an inversion, which with time reversal keeps every level twofold, so no band's spins are split.", "Coordinates of k are in the reciprocal axes of the conventional cell."], "caution": "Some of these results are doubtful; see the notes after them.", "structure": {"cell": {"a": 6.63, "b": 11.413, "c": 7.344, "beta": 107.79}, "sites": [["Na", "4g", 0, 0.1697, 0], ["Sc", "4h", 0, 0.3326, 0.5], ["Ti", "2c", 0, 0, 0.5], ["Se", "4i", 0.2477, 0, 0.287], ["Se", "8j", 0.2339, 0.1596, 0.7148]], "relaxed_in": "r²SCAN", "starting_structure": "a calculated one from the Alexandria database"}, "values": {"r²SCAN_gap_without_the_coupling_eV": 0.77, "r²SCAN_gap_with_the_coupling_eV": 0.64, "valence_top_at": "Γ", "conduction_bottom_at": "zone-boundary point k = (0.5, 0.5, −0.5)", "valence_spin_splitting_meV": 0, "valence_spin_splitting_coefficient_α_eV_Å": 0, "conduction_spin_splitting_meV": 0, "conduction_spin_splitting_coefficient_α_eV_Å": 0}, "ground_state": {"method": "r²SCAN", "program": "dft", "energy_above_hull_meV_per_atom": 26, "magnetic_order": "none"}, "notes_on_the_results": {"notes": ["Without the coupling, the valence edge at Γ has three levels within 659 meV. With it, the second pair of levels there lies 229 meV lower than the first, and the third 865 meV lower. The closest fit to one threefold level has a split-off energy of 433 meV. That doesn't count as a value, since levels so far apart may be unrelated, and fit by chance.", "Without the coupling, the conduction edge isn't a threefold level that lies clear of the other bands, so it gets no split-off energy.", "The remaining notes are on the crystal's structure and ground state.", "At its size, the gap in r²SCAN is typically 20 to 40% too narrow, by our tests, and can be under half the real one."]}, "run_times": {"this_property": ["r²SCAN+SOC single point with band energies (11 atoms, 63 k-points, with a search for the band edges over many further k-points): 17 s on 16 vCPUs (AMD EPYC)."]}}